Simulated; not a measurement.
{"formula": "RhSbSe", "space_group": "P2_13", "property": "point defect", "of": {"defect": "Rh vacancy"}, "method": {"name": "HSE06 supercell at one k-point, with the atoms held where r²SCAN left them after a search in PBEsol, and corrected for its size", "program": "VASP 6.6.1, with our DFT code for the band gap and the permittivities, and pydefect 0.10.1 for the correction", "known_error": "This sort of defect wasn't checked systematically, but donors' levels deeper than 0.1 eV were 0.3 eV from measured ones on average, and anion vacancies' 0.5 eV."}, "notes": ["Each charge's spin was chosen at a k-point that splits degenerate levels, and in PBEsol unless another came close there, so a higher one may be the true one."], "caution": "Some of these results are doubtful; see the notes after them.", "structure": {"cell": {"a": 6.224}, "sites": [["Rh", "4a", 0.2539, 0.2539, 0.2539], ["Sb", "4a", 0.6271, 0.6271, 0.6271], ["Se", "4a", 0.8713, 0.8713, 0.8713]], "relaxed_in": "r²SCAN", "starting_structure": "a calculated one from the Materials Project"}, "values": {"host_band_gap_eV": 1.19}, "ground_state": {"method": "r²SCAN", "program": "our DFT code", "energy_above_hull_meV_per_atom": 0, "magnetic_order": "none"}, "notes_on_the_results": {"notes": ["Charges from +3 to −3 were calculated, in a supercell of 48 atoms whose images lie 10.8 Å apart. There, at one mean-value k-point, away from Γ, VASP relaxed 24 defect structures with PBEsol, and then, with r²SCAN, the best at each charge that the defect held. A relaxation stops, often at its first step in the second functional, once it is predicted to gain under 4 meV more in the first or 8 meV in the second, and that gain is counted. One that runs out of steps may have up to 50 meV left. The size correction (after Kumagai and Oba) uses a static permittivity of 25.", "VASP then ran HSE06 on seven of the defect's structures and on the perfect cell, with the atoms held. Those are the states that were stable in r²SCAN or might become so, and the hybrid hasn't tested any other charge. The valence-band top is the perfect cell's highest level, moved by r²SCAN's step from its k-point to the true top, and the gap of 1.2 eV is HSE06's by our DFT code. These values leave out spin–orbit coupling, which narrows the ground state's gap by 0.05 eV.", "The study in r²SCAN has these doubts. The closed shell at a charge of +1 came out unstable beside a stable open one, from whose structure it wasn't started. So a lower form or spin of it may have been missed, and its energy and levels aren't settled. The charge +2 misses being stable by 0.37 eV. But its hole is taken to move with the valence-band top from r²SCAN to HSE06, which adds 0.47 eV, while those at +3 aren't, in much the same structure. So it may be stable, and its energy and levels aren't settled. That charge may be the lowest in mid-gap, so the energy there isn't settled. Two or more of the vacancy's holes can bond the anions around it in many ways, and the search began from few of those. In our tests on cations' vacancies a wider one lowered some states by over 1 eV, and changed the stable charges of 25 of 38, mostly by adding a positive one low in the gap. So at the charges that hold that many holes the energy may be too high, and a stable charge or a level may be missing or wrong. Whether a charge more positive than +1 is stable isn't known, since that turns on an energy that this method can't give. The hybrid ran only on its structures, so a level beside a charge of +1 isn't settled here either.", "A carrier that is widely spread in r²SCAN isn't shown to be localised in the hybrid. In so small a cell its exchange with itself and the size correction then make its level too deep, so that isn't settled.", "As the Fermi level rises through the gap, the defect's charge seems to go from +3 to +1, then 0, then −1, then −2, then −3. (+3/+1) isn't settled, and came out 0.21 eV above the valence-band top and 0.98 eV below the conduction-band bottom. It takes more than one electron at once, but there the charge +2 lies 0.00 eV higher, so near that a negative U isn't shown. (+1/0) isn't settled, and came out 0.36 eV above the valence-band top and 0.83 eV below the conduction-band bottom. (0/−1) lies 0.55 eV above the valence-band top and 0.64 eV below the conduction-band bottom. (−1/−2) isn't settled, and came out 0.79 eV above the valence-band top and 0.40 eV below the conduction-band bottom. (−2/−3) isn't settled, and came out 0.92 eV above the valence-band top and 0.27 eV below the conduction-band bottom.", "Counting from the valence-band top, the study from r²SCAN's energies, in the same gap, has (+3/0) at 0.25 eV; (0/−1) at 0.59 eV; (−1/−2) at 0.92 eV; (−2/−3) at 0.96 eV. Not all of that study's levels are settled.", "At a charge of +1, its 3 nearest Se (at first 2.57 Å away) move about 0.05 Å outwards, and its 3 nearest Sb (at first 2.61 Å away) move about 0.05 Å outwards. At a charge of 0, with one unpaired electron and 58% of the atoms' spin on three Sb and two Rh, its 3 nearest Se (at first 2.57 Å away) move about 0.05 Å outwards, and its 3 nearest Sb (at first 2.61 Å away) move by under 0.05 Å on average. At a charge of −1, with two unpaired electrons, its 3 nearest Se (at first 2.57 Å away) move about 0.05 Å outwards, and its 3 nearest Sb (at first 2.61 Å away) move by under 0.05 Å on average. At a charge of +3, its 3 nearest Se (at first 2.57 Å away) move by under 0.05 Å on average, and its 3 nearest Sb (at first 2.61 Å away) move about 0.35 Å outwards. At a charge of −2, with one unpaired electron and 56% of the atoms' spin on three Sb and three Rh, its 3 nearest Se (at first 2.57 Å away) move about 0.05 Å outwards, and its 3 nearest Sb (at first 2.61 Å away) move about 0.05 Å inwards.", "This method has missed carriers that trap themselves on low-spin Co in its oxides, so it may miss one on Rh here, and a level near a band edge may in truth be deeper. That near the valence-band top, and at so high a charge, (+3/+1) may not lie in the gap at all, given the error of the correction for the cell's size. That near the conduction-band bottom, and at so high a charge, (−2/−3) may not lie in the gap at all, given the error of the correction for the cell's size.", "In r²SCAN another spin lay about as low at a charge of −1. The hybrid wasn't run with that spin, so such a charge may be more stable than it seems here.", "The remaining notes are on the crystal's structure and ground state.", "Without spin–orbit coupling, a narrow gap in r²SCAN of a compound of Sb, Te, Hg or Tl can be too wide as well as too narrow."]}, "run_times": {"this_property": ["Our DFT code, HSE06 single point with band energies (12 atoms, 54 k-points, bands at 5 k-points): 1.7 min on 16 vCPUs (AMD EPYC).", "Our DFT code, HSE06 single point (12 atoms, 54 k-points): 33 s on 16 vCPUs (AMD EPYC).", "Our DFT code, r²SCAN single point with band energies (12 atoms, 5×5×5 k-mesh, bands at 4 k-points): 10 s on 4 vCPUs (AMD EPYC).", "Our DFT code, r²SCAN DFPT Γ-point phonons, permittivity and Born charges with their ground state (12 atoms, 5×5×5 k-mesh, further k-points of its own for the field's response): 73 s on 16 vCPUs (AMD EPYC).", "pydefect, finite-size charge corrections, 35 runs: 2 to 3 s each on 4 vCPUs, summing to 72 s.", "Its runs, timed or not, include those on the perfect crystal, and the semilocal search for the defect's structures."]}}